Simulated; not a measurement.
{"formula": "CoBiSb", "space_group": "Pmn2_1", "property": "Bader charges", "method": {"name": "r²SCAN, with Bader's analysis of the density", "program": "our DFT code", "known_error": "In our tests on over 100 crystals, our DFT code's and VASP's mean charges of an element differed by 0.01 e in the median, and by about 0.3 e at most, in perchlorates, where our DFT code's match a calculation with all the electrons."}, "notes": ["A Bader charge is not an oxidation state: in a salt it's usually smaller, and in an alloy it also counts how the atoms share the space.", "Our own script averages the atoms' charges, and gives any maximum of the density on a bond between two like atoms of a non-metal or metalloid to those atoms.", "Electrons between the atoms, as in an electride, count as an atom's unless the density has a maximum there.", "The values leave out spin–orbit coupling.", "The remaining notes are on the crystal's structure and ground state.", "r²SCAN puts the magnetic metals Cr, Fe and Co too low in energy beside many of their compounds, so one that has been made can seem unstable, most of all where that element is among its competing phases."], "values": {"mean_charges_e": {"Co": -0.19, "Bi": 0.12, "Sb": 0.07}, "mean_basin_volumes_Å3": {"Co": 13.8, "Bi": 26.0, "Sb": 24.6}}, "structure": {"cell": {"a": 3.489, "b": 5.664, "c": 6.52}, "sites": [["Co", "2a", 0, 0.2325, 0], ["Bi", "2a", 0, 0.4529, 0.358], ["Sb", "2a", 0, 0.0433, 0.6469]], "relaxed_in": "r²SCAN", "starting_structure": "a calculated one from the Alexandria database"}, "ground_state": {"method": "r²SCAN", "program": "our DFT code", "energy_above_hull_meV_per_atom": 136, "magnetic_order": "none"}, "run_times": {"this_property": ["Our DFT code, r²SCAN single point with Bader charges (6 atoms, 672 k-points): 80 s on 4 vCPUs (Intel Xeon)."]}}